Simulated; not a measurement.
{"formula": "RbNa8Ga3P6", "space_group": "Pnma", "property": "effective masses", "method": {"name": "r²SCAN without spin–orbit coupling or phonons, as the bare bands' conductivity masses, averaged over each edge's carriers at 300 K", "program": "The DFT code and BoltzTraP2 26.3.1", "known_error": "In our tests against HSE06 with spin–orbit coupling, r²SCAN's mean masses were 8% off for the electrons of 12 semiconductors and 13% off for the holes of nine, which were mostly too light."}, "notes": ["A carrier's mass is the harmonic mean over directions.", "The distance to the next band is the least at one k-point, among the states within 0.1 eV of the edge.", "Coordinates of k are in the reciprocal axes of the conventional cell.", "The remaining notes are on the crystal's structure and ground state.", "The gap in r²SCAN is typically 20 to 30% too narrow, by our tests."], "caution": "Some of these results are doubtful; see the notes after them.", "structure": {"cell": {"a": 22.242, "b": 4.661, "c": 16.337}, "sites": [["Rb", "4c", 0.0005, 0.25, 0.1921], ["Na", "4c", 0.0404, 0.25, 0.4433], ["Na", "4c", 0.0521, 0.25, 0.9676], ["Na", "4c", 0.0568, 0.25, 0.6492], ["Na", "4c", 0.1807, 0.25, 0.079], ["Na", "4c", 0.1811, 0.25, 0.3075], ["Na", "4c", 0.1915, 0.25, 0.5424], ["Na", "4c", 0.3366, 0.25, 0.2006], ["Na", "4c", 0.3398, 0.25, 0.4192], ["Ga", "4c", 0.2163, 0.25, 0.8092], ["Ga", "4c", 0.3643, 0.25, 0.931], ["Ga", "4c", 0.3727, 0.25, 0.6905], ["P", "4c", 0.1158, 0.25, 0.8081], ["P", "4c", 0.2613, 0.25, 0.9357], ["P", "4c", 0.2681, 0.25, 0.6868], ["P", "4c", 0.4102, 0.25, 0.054], ["P", "4c", 0.4165, 0.25, 0.566], ["P", "4c", 0.4235, 0.25, 0.8154]], "relaxed_in": "r²SCAN", "starting_structure": "a measured one from the Crystallography Open Database"}, "values": {"electron_mass_mₑ": 1.4, "electron_masses_by_direction_mₑ": {"along b": 0.63, "along c": 2.4, "along a": 7.3}, "electron_density_of_states_mass_mₑ": 2.2, "effective_density_of_conduction_states_at_300_K_per_cm3": 8.5e+19, "conduction_bottom_at": "zone-boundary point k = (0, 0.5, 0.5)", "distance_to_the_next_conduction_band_eV": 0.0, "hole_mass_mₑ": 1.1, "hole_masses_by_direction_mₑ": {"along b": 0.61, "along c": 1.6, "along a": 2.0}, "hole_density_of_states_mass_mₑ": 1.6, "effective_density_of_valence_states_at_300_K_per_cm3": 5e+19, "valence_top_at": "Γ", "distance_to_the_next_valence_band_eV": 0.0}, "ground_state": {"method": "r²SCAN", "program": "dft", "energy_above_hull_meV_per_atom": 0, "magnetic_order": "none"}, "notes_on_the_results": {"notes": ["Two bands meet at the conduction bottom, to within 5 meV.", "A check of the slopes at some points suggests that the interpolation makes the holes about 7% too light."]}, "run_times": {"this_property": ["r²SCAN single point with band energies, 7 runs (72 atoms, 8 k-points): from 21 s (bands at 1 k-point) to 12 min (bands at 320 k-points) on 16 vCPUs (Intel Xeon), summing to 34 min.", "BoltzTraP2, band interpolation and Boltzmann transport (72 atoms, 25 bands, 363 irreducible k-points): 13 s on 4 vCPUs (AMD EPYC).", "Together these used 9.2 vCPU-hours."]}}